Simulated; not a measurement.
{"material": "amorphous Si₅₅C₄₅ at 2.476 g/cm³", "family": "covalent amorphous films", "design": {"base": "Si", "second": "C", "second_percent": 45, "third": null, "third_percent": 0, "fourth": null, "fourth_percent": 0, "packing": 97}, "nominal_atomic_percent": {"C": 45.0, "Si": 55.0}, "method": "One cell of this glass, which learned potentials quenched from the melt and DFT then relaxed. One cell's values scatter about the glass's. Springs hindered gas molecules from forming while it was hot, and where there is Si they also hinder any O from bonding to C or H. The density is an input. So fast a quench leaves far more dangling bonds than a real film has, and the composition may really crystallise or unmix. VASP then calculated the cells in r²SCAN+rVV10 at one k-point, without spin. A cell counts as relaxed if no force is over 0.15 eV/Å. A learned potential proposes how the ions follow a strain or a field, and directions in which it slides are pinned. That can leave one cell's modulus a fifth too high. The moduli are Voigt's averages, an upper bound. Neighbours are counted within 0.4 Å of the sum of their covalent radii but not across four-membered rings, and their means are over the atoms other than hydrogen. The mean bond length averages each kind of bond's median, and leaves out bonds to hydrogen. The formation energy is from the elements' crystals and molecules, whose runs had their own cutoff and k-meshes, with no correction. The electrons' responses are plain r²SCAN's. The spectrum is of independent electrons on a finer mesh, with the empty bands raised by HSE06's shift. The index is at 633 nm, from ε∞ in a finite field, with that spectrum's dispersion. A defect's absorption can pull a cell's index below √ε∞.", "check_against_measurements": {"summary": "Against measurements on deposited films, at their measured densities, this method's mean error, and its root-mean-square error in a change, were: Young's modulus 15% high and 31% (9 cases, and 4 with no value); index 31% high and 76% (10 cases, and 7 with no value); dielectric constant κ 4% low and 23% (13 cases, and 1 with no value). Over amorphous materials of all sorts, they were 1% high and 2% for 50 bond lengths, and 1% high and 13% for 53 coordination numbers. The index did no better than predicting no change. No formation energy or thermal conductivity was compared.", "properties": {"Young's modulus": {"bar": "missed, with an error in a change of 31%, against a bar of 22% and 143% for predicting no change", "least_change_taken_as_resolved": "37%"}, "dielectric constant κ": {"bar": "missed, with an error in a change of 23%, against a bar of 15% and 40% for predicting no change", "least_change_taken_as_resolved": "27%"}, "mean bond length": {"bar": "missed, with an error in a change of 2.7% among films, against a bar of 2% and 22% for predicting no change", "least_change_taken_as_resolved": "4%"}, "mean coordination number": {"bar": "missed, with an error in a change of 13% (15% among films), against a bar of 10% and 69% for predicting no change", "least_change_taken_as_resolved": "17%"}}, "failed": {"refractive index": "an error in a change of 76%, against a bar of 3.5% and 18% for predicting no change"}}, "atoms_in_the_cell": {"C": 45, "Si": 55}, "density_g_per_cm3": 2.476, "youngs_modulus_gpa": 200.582, "mean_coordination": 3.88, "mean_bond_length_angstrom": 1.973, "formation_energy_ev_per_atom": 0.292, "pressure_gpa": -8.323, "static_dielectric_constant": 11.898, "refractive_index": 3.063, "bulk_modulus_gpa": 95.521, "shear_modulus_gpa": 87.208, "electronic_dielectric_constant": 7.98, "hse06_gap_between_levels_at_gamma_ev": 1.264, "failures": [], "structure_from_the_learned_potential": {"cubic_cell_side_angstrom": 11.183, "positions_angstrom": {"C": [[0.615, 1.037, 5.572], [4.393, 3.15, 3.252], [10.685, 8.599, 10.089], [4.709, 3.159, 6.726], [5.301, 2.162, 9.552], [6.439, 0.903, 5.881], [11.085, 10.021, 4.373], [4.262, 10.455, 4.057], [6.232, 10.323, 10.301], [8.99, 6.237, 5.175], [6.886, 10.888, 8.943], [8.888, 5.298, 7.782], [4.28, 9.418, 1.444], [3.463, 0.808, 0.926], [5.417, 7.136, 11.007], [8.928, 9.719, 0.674], [6.273, 6.062, 7.095], [1.62, 10.192, 8.678], [6.431, 0.134, 1.821], [7.237, 3.755, 5.025], [4.146, 5.045, 8.911], [10.933, 0.715, 10.478], [6.975, 8.623, 3.301], [7.72, 2.541, 7.985], [8.343, 7.033, 0.746], [11.162, 7.709, 6.762], [7.994, 1.469, 0.003], [3.091, 6.125, 1.699], [4.727, 7.439, 4.99], [8.856, 1.471, 3.576], [0.925, 9.504, 1.271], [7.7, 8.071, 9.159], [6.802, 9.219, 6.582], [1.878, 8.031, 3.837], [0.455, 5.542, 3.811], [10.039, 7.887, 2.777], [4.235, 0.148, 7.285], [9.925, 10.074, 7.472], [6.068, 5.268, 2.234], [2.579, 2.138, 9.302], [4.526, 8.286, 8.389], [2.489, 9.369, 6.06], [7.114, 4.892, 10.02], [2.894, 11.066, 3.49], [4.12, 3.758, 0.165]], "Si": [[4.63, 4.99, 7.141], [7.487, 1.692, 2.069], [5.936, 8.535, 9.807], [3.52, 8.815, 4.609], [3.18, 1.648, 2.686], [10.09, 9.087, 5.809], [4.063, 6.792, 9.635], [10.037, 6.355, 3.732], [6.503, 2.667, 6.432], [4.104, 1.883, 8.108], [10.314, 0.52, 4.453], [3.38, 6.118, 5.442], [5.579, 7.771, 6.732], [4.461, 7.565, 1.418], [5.395, 4.032, 9.941], [1.603, 7.729, 5.802], [10.053, 6.465, 1.371], [0.387, 8.875, 3.003], [10.699, 10.22, 0.092], [1.155, 0.75, 9.209], [7.569, 10.868, 0.39], [0.096, 9.058, 8.361], [9.114, 1.976, 6.851], [11.146, 4.286, 5.028], [7.471, 6.231, 8.583], [6.037, 10.848, 7.249], [5.616, 9.975, 2.819], [7.005, 1.501, 9.417], [7.818, 9.225, 4.977], [5.751, 7.091, 3.301], [8.889, 8.241, 10.595], [2.764, 4.184, 9.957], [0.58, 7.819, 0.219], [8.54, 3.905, 9.02], [10.166, 6.019, 6.596], [2.276, 6.251, 11.16], [9.01, 3.05, 4.729], [10.892, 0.655, 7.312], [7.692, 5.35, 6.026], [9.645, 1.965, 10.493], [3.81, 2.008, 10.77], [3.845, 2.715, 5.069], [2.102, 6.247, 3.383], [1.5, 2.548, 4.93], [3.166, 9.825, 7.738], [6.843, 5.971, 0.458], [2.652, 10.362, 1.651], [4.62, 0.532, 5.402], [1.575, 10.69, 4.97], [4.262, 4.573, 1.832], [8.081, 9.568, 8.035], [5.019, 10.893, 0.566], [7.988, 0.439, 4.989], [8.463, 8.446, 2.033], [6.326, 3.622, 3.234]]}}, "structure_relaxed_by_dft": {"cubic_cell_side_angstrom": 11.183, "positions_angstrom": {"C": [[0.626, 1.116, 5.549], [4.401, 3.168, 3.259], [10.711, 8.56, 10.109], [4.684, 3.149, 6.717], [5.3, 2.147, 9.554], [6.436, 0.883, 5.886], [11.087, 10.057, 4.416], [4.272, 10.443, 4.08], [6.213, 10.308, 10.299], [8.846, 6.371, 5.223], [6.9, 10.856, 8.956], [8.887, 5.244, 7.738], [4.283, 9.414, 1.457], [3.441, 0.823, 0.955], [5.491, 7.125, 11.042], [8.902, 9.665, 0.646], [6.257, 6.03, 7.103], [1.664, 10.145, 8.759], [6.433, 0.126, 1.832], [7.217, 3.76, 5.034], [4.148, 5.026, 8.907], [10.944, 0.695, 10.484], [6.975, 8.61, 3.299], [7.71, 2.501, 7.954], [8.511, 6.88, 0.835], [11.129, 7.712, 6.743], [7.976, 1.453, 11.171], [3.092, 6.146, 1.68], [4.691, 7.396, 4.991], [8.835, 1.478, 3.565], [0.946, 9.523, 1.292], [7.732, 8.02, 9.192], [6.815, 9.196, 6.593], [1.847, 8.038, 3.851], [0.165, 5.598, 3.355], [10.036, 7.98, 2.802], [4.23, 0.136, 7.307], [9.954, 10.119, 7.505], [6.091, 5.266, 2.251], [2.572, 2.163, 9.31], [4.556, 8.253, 8.402], [2.49, 9.373, 6.078], [7.131, 4.855, 10.01], [2.895, 11.065, 3.515], [4.11, 3.769, 0.175]], "Si": [[4.613, 4.975, 7.138], [7.475, 1.699, 2.046], [5.964, 8.514, 9.819], [3.516, 8.806, 4.621], [3.165, 1.656, 2.73], [10.102, 9.153, 5.851], [4.124, 6.766, 9.637], [9.972, 6.65, 3.96], [6.477, 2.653, 6.436], [4.102, 1.881, 8.117], [10.324, 0.553, 4.452], [3.287, 6.103, 5.446], [5.577, 7.747, 6.749], [4.487, 7.564, 1.425], [5.391, 4.019, 9.942], [1.581, 7.763, 5.818], [10.334, 6.571, 1.544], [0.41, 8.951, 3.039], [10.7, 10.193, 0.098], [1.164, 0.74, 9.191], [7.558, 10.846, 0.39], [0.135, 9.084, 8.402], [9.088, 1.924, 6.801], [11.049, 4.307, 4.742], [7.47, 6.197, 8.58], [6.032, 10.827, 7.256], [5.615, 9.975, 2.835], [6.994, 1.472, 9.414], [7.826, 9.213, 4.983], [5.755, 7.062, 3.315], [8.942, 8.156, 10.624], [2.774, 4.16, 9.923], [0.709, 7.881, 0.206], [8.544, 3.86, 9.004], [10.155, 6.012, 6.55], [2.327, 6.27, 11.115], [8.982, 3.046, 4.724], [10.934, 0.744, 7.329], [7.661, 5.326, 6.06], [9.633, 1.906, 10.466], [3.81, 2.011, 10.782], [3.816, 2.739, 5.061], [2.007, 6.285, 3.271], [1.48, 2.587, 4.697], [3.164, 9.803, 7.779], [6.91, 5.924, 0.484], [2.667, 10.372, 1.668], [4.597, 0.536, 5.424], [1.58, 10.723, 5.0], [4.268, 4.587, 1.845], [8.096, 9.547, 8.07], [5.018, 10.905, 0.574], [7.96, 0.406, 4.945], [8.44, 8.434, 2.027], [6.331, 3.617, 3.24]]}}, "run_times": ["melt and quenches on learned NEPs in LAMMPS, and an anneal on PET-MAD-S 1.6, 6 runs (100 atoms): 4,884 to 5,902 s each on 4 vCPUs (AMD EPYC).", "r²SCAN+rVV10 relaxation in VASP, 6 runs (100 atoms): 329 to 1,102 s each on 16 vCPUs (AMD EPYC, Intel Xeon).", "r²SCAN response to a field in VASP, 4 runs (100 atoms): 615 to 1,124 s each on 16 vCPUs (AMD EPYC, Intel Xeon).", "r²SCAN+rVV10 force constants in VASP, 4 runs (100 atoms): 404 to 702 s each on 16 vCPUs (AMD EPYC, Intel Xeon).", "r²SCAN+rVV10 elastic constants in VASP, 6 runs (100 atoms): 707 to 1,191 s each on 16 vCPUs (AMD EPYC, Intel Xeon).", "HSE06 levels in VASP, 4 runs (100 atoms): 81 to 116 s each on 16 vCPUs (AMD EPYC, Intel Xeon).", "r²SCAN optical spectrum in VASP, 4 runs (100 atoms): 335 to 564 s each on 16 vCPUs (AMD EPYC, Intel Xeon)."]}